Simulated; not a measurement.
{"film": "amorphous In–Si–Zn oxide (In:Si:Zn = 3:1:2)", "defect": "one H in an oxygen vacancy", "series": "Single H atoms in oxygen vacancies in amorphous In–Si–Zn oxide (In:Si:Zn = 3:1:2), from site to site", "method": "Plane-wave PAW DFT in our DFT code, at the one k-point (¼, ¼, ¼) and at the film's own fixed lattice. r²SCAN found the structures, with the middle of a smooth cutoff at 330 eV in the searches and then at 540 eV. HSE06, DD-PBE0 and HISS are single points at those structures, at 510 eV. DD-PBE0 has 1/ε∞ = 0.282 of exact exchange, by the film's calculated ε∞, and HISS is a double range-separated hybrid. An even number of electrons was relaxed without spin, and then tested for a lower magnetic state in r²SCAN, but in the hybrids only at saddles with a narrow gap. \"HSE06, relaxed\" is no single point, but has each structure converged again in HSE06. At each charge DFT relaxed starting structures about the site, and for a full shell that stayed there a learned potential proposed more. The lowest form at the site was taken, which needn't be the lowest in the cell. Where hops were searched, it then settled, step by step, into any lower minimum that it reaches with its electrons kept, either over less than 0.2 eV or, if that minimum is no hop away, by a way no higher than its lowest hop. Values are for the settled form unless they say otherwise. Only forms with the H on metal were searched, and a hydroxyl beside trapped electrons may lie lower, as one did by 1.1 eV in r²SCAN in a cell of amorphous SnO₂. Further electrons count as the defect's if a metal within 4.2 Å of the H has a good share of them, so their trap may be a new bond beside it. Some starts at −1 moved metals, an O or the H by 1 to 3 Å to make room for one, and how fast such a form arises is unknown. The learned potential followed up only the first round of those starts, and only where that gave a new or lower form. A formation energy has the Fermi level at the conduction edge, counts O from ½O₂ and H from ½H₂ at rest, and has Kumagai and Oba's correction for a charge's images. A level (q/q′) is the Fermi level at which those charges tie. Levels are counted from the same method's conduction edge in the perfect cell, with its atoms at rest, so a negative one is in the gap and a positive one in the band. That edge is at Γ, from a 2×2×2 mesh. Electrons that spread over more than a quarter of the atoms are the band's, and give no value. Atoms' shares and charges, lengths and harmonic wavenumbers are r²SCAN's. A free energy adds the ideal gas and three modes for each atom that comes or goes, and no other change in the film's vibrations or edges. To see whether the glass itself had relaxed, each full shell's form was undone, with any missing O put back in the best of up to 25 holes. A form one hop away wasn't, and may include such a gain. It's the end of one of the lowest few hops, and others may end lower. A metal counts as bonded to O and to H within 2.65 and 2.45 Å for In, 2.15 and 1.95 Å for Si and 2.5 and 2.25 Å for Zn. A bond to O is broken or made if it passes that by 0.15 Å on both sides. Coordinates are in Å from the O, the vacant site, the H or the middle of two H.", "film's_making": "The film is modelled by 6 cubic and periodic cells of 145 atoms, with no surface and no hydrogen of their own. They're fully oxidised (In at +3, Si at +4, Zn at +2), so no cation dopes them, and they have no carriers. A learned potential cooled each from a melt, at 30 K/ps from 1,900 to 700 K, at no pressure. Its cations began mixed at random, and cells so small can't show whether they would separate. r²SCAN relaxed the cells to zero pressure, though a cube keeps a shear stress, mostly of 1 to 2 GPa, and aged them: it put a vacancy (neutral, and +2) or a proton at each O, or a hydride beside each metal atom, relaxed, undid that and relaxed again, and kept forms that were over 0.04 eV lower with no O–O or metal–metal bond. A wider search can still find lower ones. A sputtered or ALD film isn't made so, and its structure may differ.", "known_errors": "A random sample of defects was repeated, across some tens of amorphous oxides of In or Sn with various other cations. At the same structures, 34 r²SCAN levels differed in VASP by 0.03 eV, and 70 formation energies by 0.05 (root mean squares; 2 and 4% of the gap). From each method's conduction edge, 136 levels lay on average 0.53 eV higher in r²SCAN than in the RPA with G₀W₀'s edge, and 0.38 higher in HSE06 (20 and 14% of G₀W₀'s gap). DD-PBE0's and HISS's differed from the RPA's by 2 and 4% of it (root mean squares), though their gaps are 19 and 23% wider. None of those was a one-electron level, or that of a hydroxyl's own search. The following tests are of the same methods in amorphous In–Ga–Zn oxides, and not in this film. At 34 sites r²SCAN's search was repeated with twice the effort and another seed. Of their 60 forms, 49 kept their energy within 0.05 eV. Seven came out lower, by up to 0.4 eV (about 30% of r²SCAN's gap), and four higher, by up to 0.75. Forms in five compositions were relaxed again in cells eight times as large, in r²SCAN at the lower cutoff and with no new search. Some bare vacancies then gave their electrons to the band, and fell by 0.4 to 1.5 eV (30% of r²SCAN's gap or more), so the small cell can hold forms that a film wouldn't. They were all three neutral ones whose filled level lay within 0.3 eV of the conduction edge, three of 13 from there to 0.7, and seven of nine at +1 within 0.6, but none of 13 deeper forms. With electrons kept at the defect, 39 levels moved by 0.05 eV (root mean square; 4% of that gap), and 81 formation energies by 0.06, but 20 others, in which more than five atoms move over 0.5 Å, by 0.18 (15%). Those tests were made before starts that rearrange the film were added at −1. With about twice the starts, that form's energy then stayed within 0.05 eV at 11 of 16 sites, fell at two, by up to 0.7 eV (about half of r²SCAN's gap), and rose at three, by up to 0.5. In cells eight times as large, 20 forms with two electrons trapped beside one H were relaxed again too. Five of the nine whose filled level lay over r²SCAN's conduction edge or within 0.3 eV of it gave them to the band, but none of 11 deeper ones. With their electrons kept, their levels moved by 0.05 eV (root mean square; 3% of r²SCAN's gap).", "lab_check": "Nothing that this method gives for defects in this film has been checked against measurements. Against six measured amorphous oxides with Sn or Mg, HSE06's gaps were on average 31% too narrow, and HISS's and DD-PBE0's 12 and 15% off (root mean squares). What follows is of the same method in oxides of In, Ga and Zn alone. We found no measured thermodynamic level or formation energy of this defect in an amorphous film, so those and their trends with composition are unchecked. In crystalline ZnO, r²SCAN makes H on an O site a shallow donor, as is observed. Five of hydrogen's harmonic wavenumbers in crystalline ZnO and In₂O₃ were 5.3% from measured ones in r²SCAN (root mean square, with the stretches' anharmonicity taken out), which just misses our bar of 5%. This defect's two were 8% low and 5% high. HSE06's gap of amorphous InGaZnO₄ is 21% under measured ones, and DD-PBE0's and HISS's are 8 to 9% over.", "cell": {"atoms": "In30 Si10 Zn20 O85", "side_Å": 12.33, "film's_density_g/cm³": 5.81}, "site": "cell 2, site 100 (In3), an O that was chosen at random, apart from its cell's others", "that_O_in_the_perfect_film": {"its_metals_(and_how_many_O_each_has)": "In at 2.03 Å (5 O), In at 2.06 Å (5 O), In at 2.18 Å (6 O)", "Bader_charge_e": -1.26, "electron's_potential_energy_over_the_mean_at_O_eV": 0.19, "atoms_within_3.5_Å_xyz": "O 0.00 0.00 0.00; In -0.14 1.69 -1.12; In 2.02 -0.38 -0.01; In -1.73 -0.37 1.27; O -0.39 0.25 2.78; O -2.08 0.76 -1.82; O -2.37 1.71 1.22; O -2.71 -1.66 0.01; O 2.05 -1.31 -2.08; O 0.31 0.92 -3.05; O 2.60 0.85 1.72; O 2.22 -2.16 0.96; O 1.81 2.58 -0.87; O -0.57 -2.36 2.48"}, "cell's_gap_eV": {"r²SCAN": 1.46, "HSE06": 2.58, "DD-PBE0": 3.61, "HISS": 3.53, "HSE06, relaxed": 2.64}, "calculated_static_permittivity_in_the_correction": 13.3, "charges": [{"charge": "+1", "starting_structures": "27", "hydrogen_is": "H on metal", "hydrogen": [{"nearest_O_Å": 2.685, "its_metals": "In at 1.86 Å (4 O), In at 1.87 Å (4 O)", "Bader_charge_e": -0.4}], "from_the_chosen_site_Å": 0.4, "film's_change": {"furthest_move": "In by 0.62 Å", "move_over_0.5_Å": "1 In", "bonds_made": "1 In–O"}, "atoms_within_3.5_Å_xyz": "H 0.00 0.00 0.00; In -0.37 1.47 -1.08; In 1.78 -0.58 0.02; O -0.86 -0.13 2.54; O -2.29 0.52 -1.67; O 2.21 0.65 1.77; O 1.53 2.39 -0.82; O 1.74 -1.52 -2.00; O 0.03 0.70 -2.99; In -2.65 -0.49 1.56; O 1.83 -2.32 1.06; O -2.87 -1.85 0.08; Zn 1.33 2.35 2.11", "H's_wavenumbers_cm⁻¹": [1459, 1078, 547], "formation_energy_eV": {"r²SCAN": 2.93, "HSE06": 2.84, "DD-PBE0": 3.28, "HISS": 3.33, "HSE06, relaxed": 2.89}, "of_which_the_images'_correction_in_r²SCAN_eV": 0.12, "a_lower_form_one_hop_away": {"hop": "from H on metal to a hydroxyl", "barrier_in_r²SCAN_eV": 1.32, "formation_energy_eV": {"r²SCAN": 1.84, "HSE06": 1.68, "DD-PBE0": 2.12, "HISS": 2.19, "HSE06, relaxed": 1.73}}, "to_add_for_a_free_energy_eV": {"for its O, against 0.2 bar of O₂": {"100 °C": -0.38}, "for its H, against 0.05 bar of H₂": {"100 °C": 0.31, "250 °C": 0.43}, "note": "Those two gases can't be in equilibrium together. In H₂, water sets a far lower potential for O, which wasn't calculated."}}, {"charge": "0", "starting_structures": "10, of which 4 gave electrons to the conduction band", "hydrogen_is": "H on metal", "hydrogen": [{"nearest_O_Å": 2.424, "its_metals": "In at 1.77 Å (4 O), Zn at 1.92 Å (4 O)", "Bader_charge_e": -0.33}], "trapped_electrons": {"of_the_highest_filled_level": "In with 4 O has 31% (and gains 0.50 e), In with 4 O has 8% (and gains 0.35 e)", "closest_of_those_metals": "In–In at 2.96 Å, against 3.19 in the perfect film"}, "from_the_chosen_site_Å": 1.94, "film's_change": {"furthest_move": "In by 0.61 Å", "move_over_0.5_Å": "1 In", "bonds_broken": "1 Zn–O", "bonds_made": "1 In–O"}, "trapped_electrons'_Kohn–Sham_level_eV": {"r²SCAN": -0.31, "HSE06": -0.91, "DD-PBE0": -1.83, "HISS": -1.51, "HSE06, relaxed": -0.79}, "formation_energy_eV": {"r²SCAN": 3.9, "HSE06": 3.69, "DD-PBE0": 3.7, "HISS": 3.85, "HSE06, relaxed": 3.68}}, {"charge": "−1", "starting_structures": "80, of which 22 gave electrons to the conduction band, 2 went to another place or bonding and 5 trapped their charge elsewhere in the film", "hydrogen_is": "H on metal", "hydrogen": [{"nearest_O_Å": 2.516, "its_metals": "In at 1.78 Å (4 O), In at 2.36 Å (4 O)", "Bader_charge_e": -0.44}], "trapped_electrons": {"of_the_highest_filled_level": "In with 3 O has 21% (and gains 0.79 e), In with 4 O has 10% (and gains 0.37 e)", "closest_of_those_metals": "In–In at 2.79 Å, against 3.19 in the perfect film"}, "from_the_chosen_site_Å": 1.37, "film's_change": {"furthest_move": "In by 0.88 Å", "move_over_0.5_Å": "2 In, 2 O and 1 Zn", "bonds_broken": "2 In–O and 1 Zn–O", "bonds_made": "1 In–O and 2 Zn–O"}, "atoms_within_3.5_Å_xyz": "H 0.00 0.00 0.00; In -1.23 1.16 0.55; In 2.09 1.10 0.04; O -0.86 -2.36 -0.11; O 2.37 -0.65 1.05; In 0.99 -2.22 1.11; O -2.76 -0.32 0.37; O -0.36 -1.16 2.62; O -0.39 1.49 2.50; O 2.18 0.03 -2.03; O -0.18 -1.01 -2.83; O -1.90 1.89 -1.50; Si -2.41 -1.93 0.26; Si 1.42 -1.26 -2.74; In 0.55 3.21 -0.94; Si -0.17 0.20 3.46; O 1.44 -2.61 -1.80", "H's_wavenumbers_cm⁻¹": [1556, 790, 581], "trapped_electrons'_Kohn–Sham_level_eV": {"r²SCAN": -0.61, "HSE06": -1.27, "DD-PBE0": -2.19, "HISS": -1.86, "HSE06, relaxed": -1.33}, "formation_energy_eV": {"r²SCAN": 3.92, "HSE06": 3.49, "DD-PBE0": 3.1, "HISS": 3.43, "HSE06, relaxed": 3.44}, "of_which_the_images'_correction_in_r²SCAN_eV": 0.08, "to_add_for_a_free_energy_eV": {"for its O, against 0.2 bar of O₂": {"100 °C": -0.38}, "for its H, against 0.05 bar of H₂": {"100 °C": 0.3}, "note": "Those two gases can't be in equilibrium together. In H₂, water sets a far lower potential for O, which wasn't calculated."}}], "level_(+1/−1)_from_the_conduction_edge_eV": {"r²SCAN": 0.5, "HSE06": 0.32, "DD-PBE0": -0.09, "HISS": 0.05, "HSE06, relaxed": 0.28}, "that_level_with_the_lower_forms_one_hop_away_eV": {"r²SCAN": 1.04, "HSE06": 0.9, "DD-PBE0": 0.49, "HISS": 0.62, "HSE06, relaxed": 0.86}, "stable_charge_at_the_conduction_edge,_before_any_hop": {"r²SCAN": "+1", "HSE06": "+1", "DD-PBE0": "−1", "HISS": "+1", "HSE06, relaxed": "+1"}, "those_methods_agree_on_it": false, "formation_energy_of_this_site's_vacancy_with_no_H,_before_any_settling_elsewhere,_by_charge_eV": {"+2": {"r²SCAN": 3.67, "HSE06": 3.86, "DD-PBE0": 4.77, "HISS": 4.9, "HSE06, relaxed": 3.93}, "0": {"r²SCAN": 2.65, "HSE06": 2.3, "DD-PBE0": 2.33, "HISS": 2.52, "HSE06, relaxed": 2.31}}, "energy_of_filling_it_from_H₂,_for_each_H,_with_electrons_at_the_conduction_edge_eV": {"from charge 0 to +1": {"r²SCAN": 0.28, "HSE06": 0.54, "DD-PBE0": 0.95, "HISS": 0.81, "HSE06, relaxed": 0.57}, "from charge +2 to +1": {"r²SCAN": -0.74, "HSE06": -1.02, "DD-PBE0": -1.5, "HISS": -1.57, "HSE06, relaxed": -1.05}}, "repeats": [{"method": "Exact exchange with RPA correlation in our DFT code, on r²SCAN's orbitals, with a screening cutoff of 200 eV and at the same k-point and structures. The program warns of so coarse a mesh, but in one InGaZnO₄ cell a 2×2×2 one moved a level and two barriers by under 0.01 eV (about 1% of a barrier). The gap and the edge are G₀W₀'s, on r²SCAN, with a 2×2×2 mesh and a screening cutoff of 100 eV, and the images' correction is r²SCAN's.", "cell's_gap_eV": 3.03, "level_(+1/−1)_from_the_conduction_edge_eV": -0.1}], "notes": ["At charge 0, in r²SCAN, the highest filled level lies over the conduction edge or within 0.6 eV of it, so in a larger cell the band may take its electrons.", "In DD-PBE0, the other charge is the stable one after that hop."], "note_on_the_runs": "A run of rough relaxations has up to four, with the time of all and the steps of the longest.", "run_times": ["rough r²SCAN relaxations of a search, in our DFT code, 48 runs (145 atoms): 85 to 2,511 s each on 4 vCPUs (AMD EPYC, Intel Xeon).", "relaxations with a learned potential, and not DFT, 3 runs (145 atoms): 5 to 9 s each on one shared H100.", "r²SCAN relaxation and single point, in our DFT code, 4 runs (145 atoms): 127 to 1,039 s each on 8 vCPUs (AMD EPYC, Intel Xeon).", "single points in HSE06, DD-PBE0, HISS, with the search for lower states, in our DFT code, 3 runs (145 atoms): 551 to 1,914 s each on 16 vCPUs (AMD EPYC).", "HSE06 relaxation and single point, in our DFT code, 3 runs (145 atoms): 308 to 1,447 s each on 16 vCPUs (AMD EPYC).", "r²SCAN force constants by finite differences, in our DFT code, 3 runs (145 atoms): 122 to 217 s each on 8 vCPUs (AMD EPYC, Intel Xeon).", "the molecule O₂ in each method, in our DFT code (2 atoms): 42 s on one H200.", "the molecule H₂ in each method, in our DFT code (2 atoms): 59 s on one H200.", "single point with r²SCAN, then GW, in our DFT code (145 atoms): 37 s on one H100.", "single point with r²SCAN, then the RPA, in our DFT code, 2 runs (145 atoms): 71 to 73 s each on one H100.", "single points in HSE06, DD-PBE0, HISS, with the search for lower states, in our DFT code (145 atoms): 58 s on one H100.", "HSE06 relaxation and single point, in our DFT code (145 atoms): 20 s on one H100.", "single points in r²SCAN, HSE06, DD-PBE0, HISS, with the search for lower states, in our DFT code (145 atoms): 122 s on one H100.", "single points in HSE06, with the search for lower states, in our DFT code (145 atoms): 33 s on one H100."]}